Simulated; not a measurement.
{"material": "amorphous SiO₂/largely crystalline HfO₂ with an oxide layer of 50% P and 50% Zr", "family": "dipole layers between amorphous silica and largely crystalline hafnia", "design": {"dopant": "Zr", "codopant": "P", "share": 50}, "added_cations_1e14_per_cm2": {"P": 3.63, "Zr": 3.63}, "method": "Learned potentials made this structure. NEP89 quenched the two films, and PET-MAD relaxed them, and then, with every mass set to 25 u, melted the middle of the stack at 5000 K, held it at 3200 K for 4.5 ps, cooled it to 1400 K in 9 ps and then to 100 K, and relaxed it. r²SCAN at 500 eV (PAW, Γ point, dipole correction) then relaxed it for up to 12 steps, towards 0.12 eV/Å. Atoms tagged 0 stayed where the potentials put them, and those tagged 2 moved as one body. The undoped stacks' and crystalline oxides' values were calculated beforehand in the DFT code, with the same PAW files. A threshold shift is the vacuum step of a blank, which is the same stack with a layer of HfO₂, less this stack's. In trials with P alone, no chain of bonds joined the silica to the hafnia in 3 of 16 cells. The shift of such a cell is that of two separate faces with the oxide between them, and not of a bonded gate stack.", "check_against_measurements": "This method missed its check: for six elements, differences between mean shifts were 0.32 V off, where 0.25 was allowed and predicting no change gives 0.44. That supports a large change's direction, and not its size. The other quantities are unchecked. No measured shift was compared for P. No measured shift was compared for Zr.", "limits": "There is no silicon channel, gate metal or fixed charge, and the layer was put at the interface by hand. The potentials have no explicit long-range electrostatics. PET-MAD's energies favour large dipoles more than r²SCAN's do, so it probably exaggerates differences between layers. The slab's free faces can set its gap. The melt's height is fixed by an assumed volume for each oxide, which the added thickness mostly repeats.", "note": "This is one small glass. Its step scatters from glass to glass by 0.6 to 1.2 V, depending on the layer, so only the mean of many is a prediction. A state's shares are as the DFT code divides it among the atoms, and another division would give other shares.", "zero_of_the_shifts": "The blank only adds HfO₂ to HfO₂, which should shift nothing, yet its vacuum step lies 0.26 ± 0.05 V from that of the stack with no layer, for an unknown cause. So the zero of these shifts is unsure by about that much, and those from the blank were mostly more negative than the measured ones.", "threshold_shift_of_all_cells_V": {"mean": -0.347, "standard_error": 0.082, "cells": 127, "mean_from_the_stack_with_no_layer": -0.082}, "r2SCAN": {"vacuum_step_hafnia_less_silica_eV": -0.844, "slab_gap_eV": 4.102, "highest_filled_state_shares": {"Si": 0.0, "O": 0.95, "Hf": 0.05, "P": 0.0, "Zr": 0.0}, "lowest_empty_state_shares": {"Si": 0.0, "O": 0.28, "Hf": 0.02, "P": 0.03, "Zr": 0.67}, "threshold_shift_V": -0.404, "largest_force_left_eV_per_angstrom": 0.576, "dopants": {"P": {"effective_coordination_number": 3.97, "oxygen_bond_angstrom": 1.538, "share_of_its_oxygens_on_Si": 0.12, "share_of_its_oxygens_on_Hf": 0.38}, "Zr": {"effective_coordination_number": 5.22, "oxygen_bond_angstrom": 2.083, "share_of_its_oxygens_on_Si": 0.09, "share_of_its_oxygens_on_Hf": 0.57}}, "Si_O_Si_bridges": 45, "oxygens_on_one_Si": 6, "O_O_bonds": 0}, "structure_from_the_learned_potentials": {"cell_angstrom": [10.5, 10.5, 30.0], "elements": "Si O O O O O O Si O Si O O Si O Si Si O O O O O O O Si O Si Si Si O Si O O Si O Si O O O Si Si O O O O O O Si Si O O O O O O Si Si O O O O O Si Si O O O O Si O Si O Si Hf O O Hf O O Hf Hf Hf O O Hf O O Hf O O O O O O Hf Hf O O Hf O O O O O O O O Hf O O Hf O O Hf Hf O O Hf O O O O O O Hf O Hf O O O Hf O O O Hf Hf Hf Hf O O O O O Hf Hf O O O O P O O O O O P O O Zr O Zr O O P O O Zr Zr P O O", "tags": "11101010101011101001100101010110001111101001011000011100110100110100000121111222111222112121221211121112111222122122121122212111121221212121222211111111111111111111111111", "positions_angstrom": [[5.336, 5.862, 13.674], [4.795, 10.155, 15.457], [1.669, 6.694, 16.26], [4.388, 4.452, 6.322], [6.617, 6.569, 12.91], [7.135, 4.186, 6.255], [4.658, 1.486, 12.05], [8.097, 5.47, 6.631], [9.793, 2.34, 11.498], [2.338, 1.19, 6.067], [6.363, 1.088, 10.086], [5.652, 2.505, 7.7], [5.159, 7.678, 9.932], [6.403, 8.305, 10.782], [7.347, 7.251, 11.6], [0.326, 8.301, 8.692], [3.839, 8.379, 10.625], [5.387, 7.601, 8.3], [7.51, 8.94, 7.233], [10.254, 10.123, 12.17], [3.865, 3.892, 11.185], [2.685, 3.723, 8.035], [7.8, 0.941, 7.824], [0.776, 2.988, 11.387], [9.202, 10.196, 5.678], [8.417, 3.176, 11.742], [0.176, 9.542, 6.009], [10.197, 4.748, 13.586], [9.549, 5.746, 5.93], [3.514, 2.315, 11.294], [8.731, 7.944, 12.146], [5.148, 8.707, 6.038], [6.307, 1.23, 8.472], [0.181, 9.492, 7.624], [2.313, 7.772, 10.65], [6.477, 2.183, 14.877], [9.786, 8.505, 9.918], [5.023, 6.125, 10.42], [7.423, 4.991, 9.39], [5.132, 10.328, 6.294], [5.105, 6.446, 15.134], [1.743, 5.409, 6.094], [5.978, 4.854, 8.536], [0.68, 4.39, 12.267], [0.517, 6.892, 7.902], [3.418, 1.766, 9.765], [3.799, 5.482, 11.252], [0.481, 6.482, 6.328], [0.49, 7.967, 5.542], [2.345, 2.781, 5.609], [3.814, 0.568, 5.749], [2.457, 6.149, 10.64], [1.79, 8.489, 9.322], [7.692, 6.177, 10.453], [2.765, 4.144, 6.464], [6.256, 7.944, 6.97], [7.871, 3.713, 10.286], [0.427, 4.189, 14.95], [8.501, 5.274, 8.206], [7.209, 2.268, 12.248], [6.557, 0.323, 5.632], [7.849, 10.387, 6.562], [6.216, 1.102, 11.721], [1.115, 8.015, 11.758], [1.267, 0.123, 5.437], [1.078, 2.894, 9.775], [5.297, 0.058, 7.92], [2.272, 2.344, 8.78], [1.971, 1.234, 7.65], [5.749, 4.013, 7.146], [7.004, 6.656, 6.351], [10.098, 8.605, 11.524], [9.98, 2.165, 24.128], [7.459, 0.432, 16.778], [4.925, 5.531, 18.791], [0.924, 5.498, 20.426], [4.865, 7.729, 17.517], [3.582, 3.914, 24.554], [2.14, 7.412, 23.032], [4.731, 5.662, 24.12], [7.989, 0.355, 18.818], [10.132, 9.014, 14.352], [3.245, 9.132, 19.684], [9.978, 5.664, 24.136], [5.98, 5.663, 22.536], [6.022, 0.412, 24.502], [8.545, 3.704, 19.104], [6.86, 3.88, 20.812], [8.831, 7.415, 24.563], [5.737, 10.308, 18.76], [8.834, 0.421, 24.562], [1.434, 0.398, 20.872], [8.832, 3.913, 24.558], [4.729, 9.159, 24.126], [5.037, 9.494, 20.522], [0.73, 9.157, 22.551], [4.004, 2.381, 14.869], [5.841, 5.918, 16.9], [10.132, 7.997, 16.747], [0.773, 3.916, 24.501], [7.369, 7.434, 20.856], [9.786, 6.255, 14.032], [9.478, 1.786, 19.331], [3.258, 9.161, 22.738], [7.652, 5.677, 18.942], [1.94, 3.807, 20.967], [8.578, 7.592, 19.3], [8.51, 2.165, 22.739], [0.774, 0.414, 24.501], [7.396, 7.414, 23.029], [1.981, 5.637, 18.732], [3.582, 7.412, 24.553], [9.981, 9.163, 24.138], [3.439, 7.146, 19.053], [8.509, 9.166, 22.752], [3.254, 5.662, 22.737], [8.837, 7.552, 15.19], [0.737, 2.163, 22.545], [9.889, 4.058, 20.532], [7.109, 0.462, 20.78], [0.728, 5.667, 22.549], [3.261, 2.161, 22.744], [6.023, 3.919, 24.501], [5.742, 2.037, 20.361], [3.583, 0.41, 24.557], [5.996, 9.378, 16.943], [2.062, 2.18, 12.014], [10.254, 7.118, 20.157], [7.649, 6.4, 16.306], [7.396, 0.415, 23.034], [2.094, 7.237, 20.887], [8.508, 5.665, 22.748], [6.022, 7.409, 24.497], [6.13, 5.81, 20.384], [7.393, 3.915, 23.029], [0.636, 2.23, 20.46], [4.729, 2.162, 24.133], [5.499, 4.204, 13.823], [5.983, 2.169, 22.55], [4.79, 7.349, 20.565], [0.772, 7.414, 24.51], [5.983, 9.158, 22.544], [2.144, 3.912, 23.028], [2.146, 0.411, 23.03], [8.76, 4.167, 12.989], [1.684, 2.272, 18.78], [7.306, 8.925, 15.169], [6.618, 10.431, 12.755], [10.445, 10.361, 13.734], [9.58, 9.513, 19.535], [9.335, 0.849, 14.158], [2.764, 3.604, 17.076], [4.205, 2.65, 19.009], [7.584, 8.752, 18.093], [3.027, 2.453, 18.077], [9.961, 4.358, 17.785], [3.996, 6.007, 12.777], [1.101, 4.752, 16.791], [1.328, 0.411, 14.075], [1.033, 9.024, 20.232], [5.484, 3.973, 16.294], [4.405, 0.718, 21.042], [5.323, 3.163, 14.995], [1.551, 8.201, 18.267], [1.902, 9.225, 16.053], [3.065, 0.485, 15.384], [7.392, 0.405, 14.596], [1.197, 8.077, 16.764], [3.181, 1.158, 17.235], [7.086, 2.29, 18.795]]}, "structure_after_r2SCAN": {"cell_angstrom": [10.5, 10.5, 30.0], "elements": "Si O O O O O O Si O Si O O Si O Si Si O O O O O O O Si O Si Si Si O Si O O Si O Si O O O Si Si O O O O O O Si Si O O O O O O Si Si O O O O O Si Si O O O O Si O Si O Si Hf O O Hf O O Hf Hf Hf O O Hf O O Hf O O O O O O Hf Hf O O Hf O O O O O O O O Hf O O Hf O O Hf Hf O O Hf O O O O O O Hf O Hf O O O Hf O O O Hf Hf Hf Hf O O O O O Hf Hf O O O O P O O O O O P O O Zr O Zr O O P O O Zr Zr P O O", "tags": "11101010101011101001100101010110001111101001011000011100110100110100000121111222111222112121221211121112111222122122121122212111121221212121222211111111111111111111111111", "positions_angstrom": [[5.343, 5.659, 13.582], [4.616, 9.879, 15.269], [1.537, 6.416, 15.921], [4.388, 4.452, 6.322], [6.637, 6.405, 12.868], [7.135, 4.186, 6.255], [4.638, 1.399, 12.01], [8.097, 5.47, 6.631], [9.772, 2.269, 11.396], [2.338, 1.19, 6.067], [6.346, 1.029, 10.057], [5.652, 2.505, 7.7], [5.117, 7.623, 9.924], [6.37, 8.208, 10.782], [7.316, 7.157, 11.579], [0.326, 8.301, 8.692], [3.809, 8.322, 10.65], [5.387, 7.601, 8.3], [7.51, 8.94, 7.233], [10.136, 10.076, 12.052], [3.801, 3.829, 11.144], [2.685, 3.723, 8.035], [7.8, 0.941, 7.824], [0.756, 2.913, 11.352], [9.202, 10.196, 5.678], [8.388, 3.094, 11.643], [0.176, 9.542, 6.009], [10.128, 4.648, 13.503], [9.549, 5.746, 5.93], [3.497, 2.243, 11.271], [8.691, 7.871, 12.139], [5.148, 8.707, 6.038], [6.307, 1.23, 8.472], [0.181, 9.492, 7.624], [2.277, 7.738, 10.668], [6.486, 1.915, 14.667], [9.739, 8.432, 9.883], [4.952, 6.065, 10.369], [7.425, 4.941, 9.364], [5.132, 10.328, 6.294], [5.191, 6.22, 15.045], [1.743, 5.409, 6.094], [5.978, 4.854, 8.536], [0.67, 4.292, 12.243], [0.517, 6.892, 7.902], [3.413, 1.72, 9.735], [3.741, 5.418, 11.214], [0.481, 6.482, 6.328], [0.49, 7.967, 5.542], [2.345, 2.781, 5.609], [3.814, 0.568, 5.749], [2.396, 6.114, 10.64], [1.769, 8.496, 9.354], [7.691, 6.095, 10.448], [2.765, 4.144, 6.464], [6.256, 7.944, 6.97], [7.867, 3.622, 10.178], [0.194, 4.011, 14.892], [8.501, 5.274, 8.206], [7.157, 2.236, 12.148], [6.557, 0.323, 5.632], [7.849, 10.387, 6.562], [6.204, 1.03, 11.682], [1.06, 7.988, 11.761], [1.267, 0.123, 5.437], [1.077, 2.889, 9.751], [5.297, 0.058, 7.92], [2.272, 2.344, 8.78], [1.971, 1.234, 7.65], [5.749, 4.013, 7.146], [7.004, 6.656, 6.351], [10.039, 8.536, 11.477], [9.891, 1.86, 23.693], [7.512, 0.154, 16.508], [4.74, 5.234, 18.491], [0.648, 5.199, 19.96], [4.853, 7.468, 17.329], [3.493, 3.609, 24.12], [2.051, 7.108, 22.598], [4.642, 5.358, 23.686], [7.992, 0.065, 18.516], [9.588, 9.326, 14.325], [3.171, 8.852, 19.325], [9.889, 5.36, 23.702], [5.891, 5.358, 22.101], [5.933, 0.107, 24.067], [8.387, 3.408, 18.912], [6.816, 3.58, 20.424], [8.742, 7.111, 24.128], [5.557, 10.209, 18.392], [8.745, 0.116, 24.128], [1.35, 0.153, 20.38], [8.742, 3.608, 24.123], [4.64, 8.855, 23.692], [4.963, 9.182, 20.116], [0.641, 8.853, 22.116], [4.029, 2.161, 14.674], [5.863, 5.618, 16.808], [10.047, 7.805, 16.452], [0.684, 3.611, 24.066], [7.353, 7.014, 20.306], [9.79, 6.188, 13.876], [9.445, 1.56, 18.863], [3.169, 8.856, 22.304], [7.37, 5.241, 18.452], [1.806, 3.562, 20.533], [8.527, 7.112, 18.57], [8.42, 1.861, 22.304], [0.685, 0.11, 24.066], [7.306, 7.11, 22.595], [1.933, 5.373, 18.394], [3.493, 7.108, 24.119], [9.892, 8.859, 23.704], [3.324, 6.872, 18.78], [8.419, 8.862, 22.317], [3.165, 5.358, 22.303], [8.7, 7.451, 14.941], [0.648, 1.859, 22.111], [9.71, 3.652, 20.366], [7.052, 0.148, 20.395], [0.639, 5.363, 22.115], [3.172, 1.857, 22.31], [5.934, 3.615, 24.067], [5.61, 1.684, 19.934], [3.494, 0.106, 24.123], [5.851, 9.111, 16.693], [2.033, 2.077, 11.969], [10.056, 6.889, 19.76], [7.725, 6.42, 16.32], [7.307, 0.111, 22.6], [1.928, 6.923, 20.463], [8.418, 5.361, 22.314], [5.933, 7.104, 24.062], [6.009, 5.538, 20.044], [7.304, 3.611, 22.595], [0.57, 1.977, 20.04], [4.64, 1.858, 23.699], [5.492, 3.998, 13.656], [5.894, 1.864, 22.116], [4.686, 7.063, 20.284], [0.683, 7.11, 24.076], [5.894, 8.854, 22.11], [2.055, 3.608, 22.594], [2.056, 0.107, 22.596], [8.705, 4.131, 12.85], [1.446, 2.438, 18.222], [7.086, 8.69, 14.946], [6.664, 10.318, 12.617], [10.268, 10.492, 13.572], [9.588, 9.242, 19.007], [9.301, 1.122, 13.87], [2.856, 3.5, 16.644], [4.008, 2.413, 18.709], [7.392, 8.558, 17.968], [2.898, 2.362, 17.682], [9.964, 4.587, 17.961], [3.988, 5.9, 12.74], [1.051, 4.528, 16.676], [1.199, 0.305, 13.901], [0.884, 8.747, 19.833], [5.581, 3.709, 16.106], [4.339, 0.374, 20.709], [5.365, 2.916, 14.806], [1.506, 7.928, 17.897], [1.771, 8.952, 15.648], [2.993, 0.316, 15.103], [7.519, 0.163, 14.467], [1.126, 7.822, 16.412], [2.923, 0.995, 16.947], [7.009, 1.993, 18.451]]}, "run_times": ["melt and quench of 2 cells with the learned potential PET-MAD, 64 runs (170 atoms): 2,089 to 5,265 s each on 4 vCPUs (AMD EPYC, Intel Xeon).", "r²SCAN relaxation, 128 runs (170 atoms): 126 to 1,198 s each on 16 vCPUs (AMD EPYC, Intel Xeon).", "HSE06 single point, 4 runs (170 atoms): 763 to 935 s each on 16 vCPUs (Intel Xeon)."]}